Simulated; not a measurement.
{"formula": "Mn3Pd2Au6", "space_group": "C2/m", "property": "electric field gradients and quadrupole couplings", "method": {"name": "r²SCAN", "program": "our DFT code", "known_error": "These runs use our DFT code's usual PAW data, as the ground state did."}, "notes": ["The gradients are for atoms at rest. Vzz is the tensor's principal value of largest size. A coupling is the size of eQVzz/h, for the isotope's tabulated quadrupole moment Q (Stone, IAEA, INDC(NDS)-0833, 2021). A site's number counts its element's sites in the structure's order.", "Spin–orbit coupling is left out, which can move the gradients at and beside Au. In our tests it moved some heavy elements' by next to nothing, and Bi's in Bi₂Se₃ by over half.", "The gradients are those of the magnetic state, whose order, uneven filling of the orbitals or slight distortion can give a site a gradient or an asymmetry that the structure's symmetry forbids. Where it makes a site's atoms differ, the largest is given. An NQR line leaves out the hyperfine field of that order, which would split it.", "The remaining notes are on the crystal's structure and ground state.", "r²SCAN can give a metal moments that are too large, or that the real one lacks, and can choose the wrong order."], "caution": "Some of these results are doubtful; see the notes after them.", "values": {"sites": {"Mn1": {"Vzz_1e21_V_per_m2": 2.77, "asymmetry": 0.44, "isotope": "55Mn", "quadrupole_coupling_size_MHz": 22.1, "highest_NQR_line_MHz": 6.39}, "Mn2": {"Vzz_1e21_V_per_m2": -1.53, "asymmetry": 0.78, "isotope": "55Mn", "quadrupole_coupling_size_MHz": 12.2, "highest_NQR_line_MHz": 3.36}, "Pd": {"Vzz_1e21_V_per_m2": 5.8, "asymmetry": 0.07, "isotope": "105Pd", "quadrupole_coupling_size_MHz": 92.6, "highest_NQR_line_MHz": 27.7}, "Au1": {"Vzz_1e21_V_per_m2": 18.6, "asymmetry": 0.13, "Vzz_axis": "along b", "isotope": "197Au", "quadrupole_coupling_size_MHz": 246, "highest_NQR_line_MHz": 123}, "Au2": {"Vzz_1e21_V_per_m2": 15.3, "asymmetry": 0.65, "Vzz_axis": "at 48° to its shortest bond (to Mn)", "isotope": "197Au", "quadrupole_coupling_size_MHz": 203, "highest_NQR_line_MHz": 108}, "Au3": {"Vzz_1e21_V_per_m2": 16.2, "asymmetry": 0.6, "Vzz_axis": "at 46° to its shortest bond (to Mn)", "isotope": "197Au", "quadrupole_coupling_size_MHz": 214, "highest_NQR_line_MHz": 113}}}, "structure": {"cell": {"a": 12.208, "b": 4.753, "c": 7.32, "beta": 116.9}, "sites": [["Mn", "2a", 0, 0, 0], ["Mn", "4i", 0.3295, 0, 0.6756], ["Pd", "4i", 0.1728, 0, 0.8485], ["Au", "4i", 0.0812, 0, 0.4174], ["Au", "4i", 0.2627, 0, 0.2743], ["Au", "4i", 0.4278, 0, 0.1065]], "relaxed_in": "r²SCAN", "starting_structure": "a calculated one from the Alexandria database"}, "ground_state": {"method": "r²SCAN", "program": "our DFT code", "energy_above_hull_meV_per_atom": 82, "magnetic_order": "ferromagnetic"}, "notes_on_the_results": {"notes": ["By Löwdin's projections in our DFT code, Au1's d orbitals hold 9.73 electrons, and dxy + dx²−y² − (dxz + dyz)/2 − dz² is −0.04, with z along the axis of Vzz; Au2's d orbitals hold 9.72 electrons, and dxy + dx²−y² − (dxz + dyz)/2 − dz² is −0.04, with z along the axis of Vzz; Au3's d orbitals hold 9.71 electrons, and dxy + dx²−y² − (dxz + dyz)/2 − dz² is −0.03, with z along the axis of Vzz. These counts move charge from anions to cations, so they compare only between sites with like neighbours, and to about 0.03 electron. A positive imbalance makes Vzz more positive, but uneven p orbitals, which aren't counted, often outweigh it.", "The gradient at Pd is what is left of large parts that cancel. In our repeats of gradients over 0.3 × 10²¹ V/m² that passed our other checks, our DFT code's and VASP's sizes differed by over a quarter at 3 of 36 sites of Pd.", "The gradient at Au1, Au2 and Au3 is less sure than the known error says. Those of linear gold(I) were 11 to 38% too small, and those of square-planar gold(III) up to 1.9 mm/s off, most of all where the measured one is near zero.", "At Mn1, Mn2 and Pd, a coarser mesh of k-points may change the gradient by up to a quarter, or by 0.04 × 10²¹ V/m² where it is small.", "The remaining notes are on the crystal's structure and ground state.", "The crystal's relaxation began in space group P-1 with 11 atoms in the primitive cell, and ended within 0.03 Å of the higher symmetry of space group C2/m."]}, "run_times": {"this_property": ["Our DFT code, r²SCAN single point with electric field gradients (11 atoms, 1,100 k-points, spin-polarised): 7.8 min on 16 vCPUs (Intel Xeon).", "Our DFT code, r²SCAN single point with electric field gradients on a coarser k-mesh as a check (11 atoms, 560 k-points, spin-polarised): 78 s on 16 vCPUs (Intel Xeon).", "Our DFT code, r²SCAN single point (11 atoms, 560 k-points, spin-polarised): 4.0 min on 16 vCPUs (Intel Xeon).", "Together these used 3.5 vCPU-hours."]}}